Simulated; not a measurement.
{"formula": "Sr2Ti2Sb2OF2", "space_group": "I4/mmm", "property": "orbital make-up of the electronic states", "method": {"name": "r²SCAN, with Löwdin's projections of the states", "program": "our DFT code", "known_error": "In our tests on 61 crystals, our DFT code and VASP agreed within 0.05 eV on a centre and 1 point on a share nine times in ten, but another choice of orbitals often changes a share by 10 to 60% of itself, and typically moves a centre by 0.1 eV, or by 0.3 for an early metal's d and 0.7 for a metal's p."}, "notes": ["Our DFT code projects the states on free atoms' orbitals, made orthogonal by Löwdin's method, and our own script averages over energy, so counts and shares are approximate.", "A shell's centre is the mean energy of the middle 80% of its filled states, over all its element's atoms, and its marks are the means around their 10% and 90% points. Its count includes its share of the bonds, so a formally empty shell has one too.", "What a shell has below the lowest energy that is counted, as in the 2s bands of N, O and F, is left out, so its count can be short.", "Energies are from the Fermi level, and states are counted down to −12 eV, or −17 for Sb 5s. A shell may have gaps between its marks, so its centre is a mean and needn't be a level. Weight in a distant band can pull a mark far out, and the centre too.", "Densities of states are of both spins, and are converged to about 5%, except beside narrow peaks and in dips. Those at the Fermi level are averaged over about 0.1 eV, so beside a steep edge they take in its tail.", "The rest of the states lies in shells that aren't named, such as most elements' outer s, or in no orbital, as between the atoms. Most metals' empty p shells aren't projected on, so their neighbours' counts and shares take in part of that weight.", "The empty d shell of Sr is projected on for the shares, and not for the counts.", "The d shell of Sr is wide enough to take in part of the neighbours' states, so its weight at the Fermi level can be too high.", "These states are calculated without spin–orbit coupling, which would split Sb 5p.", "The remaining notes are on the crystal's structure and ground state.", "Without a U, r²SCAN can turn an insulating oxide or halide with moments into a metal.", "r²SCAN can give a metal moments that are too large, or that the real one lacks, and can choose the wrong order."], "caution": "The crystal's structure or ground state is in some doubt; see the notes after the results.", "structure": {"cell": {"a": 4.118, "c": 20.982}, "sites": [["Sr", "4e", 0, 0, 0.1838], ["Ti", "4c", 0, 0.5, 0], ["Sb", "4e", 0, 0, 0.4042], ["O", "2a", 0, 0, 0], ["F", "4d", 0, 0.5, 0.25]], "relaxed_in": "r²SCAN", "starting_structure": "a calculated one from the Materials Project"}, "values": {"filled_shells": {"Ti 3d": {"electrons_per_atom": 2.7, "centre_eV": -2.49, "lower_mark_eV": -6.8, "upper_mark_eV": -0.5}, "Sb 5s": {"electrons_per_atom": 1.7, "centre_eV": -9.55, "lower_mark_eV": -10.1, "upper_mark_eV": -7.2}, "Sb 5p": {"electrons_per_atom": 4.2, "centre_eV": -2.55, "lower_mark_eV": -4.1, "upper_mark_eV": -1.2}, "O 2p": {"electrons_per_atom": 4.9, "centre_eV": -6.12, "lower_mark_eV": -7.2, "upper_mark_eV": -4.6}, "F 2p": {"electrons_per_atom": 5.8, "centre_eV": -6.79, "lower_mark_eV": -7.3, "upper_mark_eV": -6.2}}, "states_at_the_fermi_level_per_eV_per_atom": 0.022, "mean_states_per_eV_per_atom_in_ranges_from_the_fermi_level": {"−1.5 to 0 eV": 0.27, "−0.3 to 0 eV": 0.058, "0 to 0.3 eV": 0.18, "0 to 1.5 eV": 0.51}, "shares_at_the_fermi_level_percent": {"Ti 3d": 64, "Sb 5p": 25, "Sr 4d": 4, "O 2p": 2, "the rest": 5}, "states_at_the_fermi_level_per_eV_per_atom_of_its_element": {"Sr 4d": 0.004, "Ti 3d": 0.064, "Sb 5s": 0.0, "Sb 5p": 0.025, "O 2p": 0.003, "F 2p": 0.0}}, "ground_state": {"method": "r²SCAN", "program": "our DFT code", "energy_above_hull_meV_per_atom": 0, "magnetic_order": "antiferromagnetic"}, "notes_on_the_results": {"notes": ["Within 1.5 eV of the Fermi level the density of states, per eV and atom and averaged over about 0.1 eV, is highest (0.92) at +1.45 eV. Within 1.5 eV of the Fermi level it is lowest (0.016) at −0.05 eV.", "The remaining notes are on the crystal's structure and ground state.", "In its magnetic order, a distortion strains the crystal by up to 0.6% and shifts atoms by up to 0.05 Å, which is averaged out in the structure that is given."]}, "run_times": {"this_property": ["Our DFT code, r²SCAN single point with density of states, 2 runs (18 atoms, 405 k-points, 2,048-point k-mesh for the density of states, spin-polarised): 7.1 to 8.7 min each on 16 vCPUs.", "Of these, the runs added for the analysis of the shells used 2.3 vCPU-hours.", "Of these, the runs added for the analysis of the Fermi level used 1.9 vCPU-hours."]}}